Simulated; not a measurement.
{"formula": "ZrTiZnGa", "space_group": "I-4m2", "property": "magnetic ground state among collinear orders", "method": {"name": "r²SCAN", "program": "dft", "known_error": "On metals with no moment on V to Ni or in an f shell in our tests, it told rightly whether a magnet has a net moment or is an antiferromagnet in 4 of 7, gave moments to 7 of 18 that have no magnetic order, and made weak magnets' moments several times too large. Its competing phases and elements may have used any of our builds. Put on one zero, their energies agreed within 0.13 meV per atom in nine of ten, but about one magnetic run in fifty ended in another state."}, "notes": ["The moments are spins alone, and a site's is that within a sphere whose radius is about 0.4 of its atom's shortest bond.", "r²SCAN can give a metal moments that are too large, or that the real one lacks, and can choose the wrong order."], "caution": "Some of these results are doubtful; see the notes after them.", "structure": {"cell": {"a": 4.174, "c": 7.814}, "sites": [["Zr", "2a", 0, 0, 0], ["Ti", "2b", 0, 0, 0.5], ["Zn", "2c", 0, 0.5, 0.25], ["Ga", "2d", 0, 0.5, 0.75]], "relaxed_in": "r²SCAN", "starting_structure": "a calculated one from the Alexandria database"}, "values": {"magnetic_order": "antiferromagnetic", "kind_of_order_is_decided_in_this_method": true, "net_moment_μB_per_formula_unit": 0.0, "site_moments_μB": {"Ti": [0.77, -0.77]}, "list_of_orders": [{"order": "the ground state's order (spins opposed in half of the Ti–Ti pairs at 4.18 Å and half at 4.88 Å)", "energy_meV_per_magnetic_atom": -39}, {"order": "spins opposed in all of the Ti–Ti pairs at 4.18 Å and half at 4.88 Å", "energy_meV_per_magnetic_atom": -1.7}, {"order": "parallel spins (0.5 μB on Ti)", "energy_meV_per_magnetic_atom": 0}, {"order": "spins opposed in none of the Ti–Ti pairs at 4.18 Å and all at 4.88 Å", "energy_meV_per_magnetic_atom": 3.9}]}, "ground_state": {"method": "r²SCAN", "program": "dft", "energy_above_hull_meV_per_atom": 80}, "notes_on_the_results": {"notes": ["By their coarse meshes of k-points, the list's energies can be several meV off.", "Spins are opposed in half of the Ti–Ti pairs at 4.17 Å and in half at 4.90 Å. The spins form alternating (101) layers, 3.7 Å apart.", "This is the lowest state found from five collinear starts. The list's distances and energies, per Ti, are from rougher runs with fewer k-points, on the structure relaxed from parallel spins. With the two compared states relaxed and with the full k-points, this state lies 41 meV per Ti below parallel spins. The list leaves out the state without moments, which lies at +13.2.", "In its magnetic order, a distortion strains the crystal by up to 0.5%, which is averaged out in the structure that is given."]}}